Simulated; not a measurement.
{"formula": "TiPd8Zn2", "space_group": "C2/m", "property": "electric field gradients and quadrupole couplings", "method": {"name": "r²SCAN", "program": "our DFT code", "known_error": "In our tests on 74 crystals, 83 quadrupole couplings of various elements lay typically 10% from the measured ones, and within 25% four times in five, though small ones can be far off."}, "notes": ["The gradients are for atoms at rest. Vzz is the tensor's principal value of largest size. A coupling is the size of eQVzz/h, for the isotope's tabulated quadrupole moment Q (Stone, IAEA, INDC(NDS)-0833, 2021). A site's number counts its element's sites in the structure's order."], "caution": "Some of these results are doubtful; see the notes after them.", "structure": {"cell": {"a": 13.756, "b": 3.989, "c": 6.132, "beta": 107.12}, "sites": [["Ti", "2a", 0, 0, 0], ["Pd", "4i", 0.0978, 0, 0.4569], ["Pd", "4i", 0.1793, 0, 0.9225], ["Pd", "4i", 0.3589, 0, 0.8076], ["Pd", "4i", 0.4571, 0, 0.2693], ["Zn", "4i", 0.2776, 0, 0.3543]], "relaxed_in": "r²SCAN", "starting_structure": "a calculated one from the Alexandria database"}, "values": {"sites": {"Ti": {"Vzz_1e21_V_per_m2": 0.69, "asymmetry": 0.59, "isotope": "49Ti", "quadrupole_coupling_size_MHz": 4.11, "highest_NQR_line_MHz": 0.849}, "Pd1": {"Vzz_1e21_V_per_m2": 3.94, "asymmetry": 0.65, "isotope": "105Pd", "quadrupole_coupling_size_MHz": 62.9, "highest_NQR_line_MHz": 17.6}, "Pd2": {"Vzz_1e21_V_per_m2": 5.23, "asymmetry": 0.26, "isotope": "105Pd", "quadrupole_coupling_size_MHz": 83.4, "highest_NQR_line_MHz": 24.7}, "Pd3": {"Vzz_1e21_V_per_m2": -6.53, "asymmetry": 0.57, "isotope": "105Pd", "quadrupole_coupling_size_MHz": 104, "highest_NQR_line_MHz": 29.6}, "Pd4": {"Vzz_1e21_V_per_m2": -5.33, "asymmetry": 0.48, "isotope": "105Pd", "quadrupole_coupling_size_MHz": 85.0, "highest_NQR_line_MHz": 24.5}, "Zn": {"Vzz_1e21_V_per_m2": -1.9, "asymmetry": 0.36, "Vzz_axis": "at 29° to its shortest bond (to Pd)", "isotope": "67Zn", "quadrupole_coupling_size_MHz": 5.6, "highest_NQR_line_MHz": 1.64}}}, "ground_state": {"method": "r²SCAN", "program": "our DFT code", "energy_above_hull_meV_per_atom": 52, "magnetic_order": "none"}, "notes_on_the_results": {"notes": ["The gradient at Pd1, Pd2, Pd3 and Pd4 is what is left of large parts that cancel. In our repeats of gradients over 0.3 × 10²¹ V/m² that passed our other checks, our DFT code's and VASP's sizes differed by over a quarter at 3 of 36 sites of Pd and 12 of 55 of Pt.", "At Ti, Pd1, Pd2, Pd3 and Pd4, a coarser mesh of k-points may change the gradient by up to a quarter, or by 0.04 × 10²¹ V/m² where it is small."]}, "run_times": {"this_property": ["Our DFT code, r²SCAN single point with electric field gradients, 2 runs (11 atoms): 18 s (600 k-points) and 29 s (1,280 k-points) on 16 vCPUs (AMD EPYC)."]}}